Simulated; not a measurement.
{"layers_of": "NH", "formula": "HN", "series": "Only the coverage changes.", "face": "Rh(111)", "about": "Part of a network of reactions for the thermal atomic layer deposition of Rh on itself. The slab was cut from the crystal at rev-vdW-DF2's lattice (a = 3.811 Å), and is 6.6 Å thick, with its lowest 50% of atoms held. In rev-vdW-DF2's tests of this slab with Cl, CO and an adatom, a finer k-mesh than the energies' moved an energy of adsorption by up to 0.01 eV (0.6%), a wider cell (where the site was the same) by 0.04 eV (2.1%), and more held layers by 0.06 eV (3.0%), where the percentages are of those energies' mean size. The clean slab has no moment in rev-vdW-DF2, but r²SCAN+rVV10 has a magnetic state that is 3 meV an atom lower, which isn't used.", "method": "Plane-wave PAW DFT in our DFT code. rev-vdW-DF2 made the structures and vibrations, from starts that learned potentials proposed, and r²SCAN+rVV10, optB88-vdW and RPBE are single points on those structures. optB88-vdW is close kin to rev-vdW-DF2, so their agreement shows little. RPBE has no dispersion, so it binds large fragments too weakly, to the slab and to each other. A star marks what is adsorbed. Energies are electronic, with no zero-point energy unless they say so. PET-MAD ran with D3 dispersion. The slab is Rh64, with its lowest 32 atoms held, in a cell of 1.01 nm² by 22.5 Å, with a dipole correction. Its k-mesh is 2×2 shifted for structures and 3×3 shifted for energies, which are extrapolated from a Gaussian smearing of 0.2 eV. Each energy had a search for lower electronic states. rev-vdW-DF2's also tested for a magnet, and the other methods have spin only where it found one. Each layer is the lowest that was found with every copy whole and touching the slab, and with no atom of the slab over about 1.8 Å from its site. It has to repeat with the cell, so an order that doesn't fit is missed. Copies may not come within bonding distance, of about 1.25 single bonds, except by metal, Si or B atoms, or as bare P. Nothing here tests a layer against breaking up, or against a compound of the film.", "known_errors": ["Against 9 binding energies of H, O and small molecules on Ru, Rh and Ir, derived from measurements, the mean absolute error was 0.33 eV (29% of the mean size) in rev-vdW-DF2, 0.49 (43%) in r²SCAN+rVV10, 0.33 (29%) in optB88-vdW and 0.29 (25%) in RPBE. In rev-vdW-DF2, all of them were too strong. RPBE's error is mostly that of NH₃ and two alkanes, which it binds too weakly or not at all. In rev-vdW-DF2, 7 differences between them of over 0.2 eV (0.61 on average) were 25% off, and 100% had the right sign. So rev-vdW-DF2 missed our pass mark (0.2 eV and 25%, with differences under 50% off and 85% right in sign). Trends between faces are barely tested. No measured case had a halogen, a precursor or a large ligand, or was on Mo or a compound.", "Against the 7 densest layers seen in vacuum on Ru and Rh, the mean absolute error was 0.10 of a layer (17% of the mean size) in rev-vdW-DF2, 0.14 (23%) in r²SCAN+rVV10, 0.10 (17%) in optB88-vdW and 0.08 (14%) in RPBE. Ours end where one more molecule binds by under 30 kT, partly at assumed temperatures, and Cl's and Br's were 56% and 31% too dense in rev-vdW-DF2, though slow sticking may limit the measured ones. Against 2 measured falls of binding with coverage on Ru, the mean absolute error was 0.18 eV (41% of the mean size) in rev-vdW-DF2, 0.15 (34%) in r²SCAN+rVV10, 0.18 (40%) in optB88-vdW and 0.07 (16%) in RPBE. So rev-vdW-DF2 met our pass mark (20% in the layers, and 0.2 eV and 50% in the falls). No measured case was of a large ligand, or on Mo or a compound.", "For 42 random fragments and faces, a search twice as long from another seed differed by 0.010 eV a copy on average over 216 counts (4% of their mean change with coverage), and 0.24 at worst, where no atom of the slab had moved by over 0.8 Å. Where one had, it was 0.037 eV a copy on average over 69 counts (11% of their mean change with coverage), and 0.23 at worst.", "In 54 random cases with no spin in the narrower cells, VASP's r²SCAN+rVV10 gave the changes in a copy's mean energy with coverage within 0.011 eV of this program's on average (2.4% of their mean size), and 0.05 eV at worst."], "search": "At each count the learned potential PET-MAD began 64 to 96 relaxations, of ordered and random arrangements and of changes to the lowest. Another learned potential also ranked the lowest, with short anneals. DFT relaxed up to 4 of each count, and a lower one may exist.", "reaction": "NH3(g) → NH* + H2(g)", "how_to_read": "A further copy's energy is the mean for those added since the row before. Structures have z from the clean slab's highest atom. Distances between copies leave out H. Only the last listed copy vibrates, with everything else still, and it needn't be a typical one.", "clean_face_in_rev-vdW-DF2": {"sides_Å": [[10.78, 0.0], [-5.39, 9.34]], "repeats_of_its_smallest_cell": 16, "work_function_eV": 5.43, "highest_atoms_Å": "Rh -0.01 0.00 -2.17; Rh -1.35 2.34 -2.17; Rh -2.70 4.67 -2.17; Rh -4.05 7.00 -2.17; Rh 2.69 0.00 -2.17; Rh 1.34 2.34 -2.17; Rh -0.01 4.67 -2.17; Rh -1.35 7.01 -2.17; Rh 5.38 0.00 -2.17; Rh 4.04 2.34 -2.17; Rh 2.69 4.67 -2.17; Rh 1.34 7.01 -2.17; Rh 8.08 0.00 -2.17; Rh 6.73 2.34 -2.17; Rh 5.38 4.67 -2.17; Rh 4.04 7.01 -2.17; Rh -0.01 1.56 0.00; Rh -1.35 3.89 0.00; Rh -2.70 6.23 0.00; Rh -4.05 8.56 0.00; Rh 2.69 1.56 0.00; Rh 1.34 3.89 0.00; Rh -0.01 6.23 0.00; Rh -1.36 8.56 0.00; Rh 5.38 1.56 0.00; Rh 4.04 3.89 0.00; Rh 2.69 6.23 0.00; Rh 1.34 8.56 0.00; Rh 8.08 1.56 0.00; Rh 6.73 3.89 0.00; Rh 5.38 6.23 0.00; Rh 4.03 8.56 0.00"}, "layers": [{"copies": 1, "per_nm²": 1.0, "each_further_copy_eV": {"rev-vdW-DF2": -0.25, "r²SCAN+rVV10": -0.28, "optB88-vdW": -0.24, "RPBE": 0.26, "range": "0.54 eV, 210% of their mean size (0.04 eV without RPBE)", "signs": "differ, but only by RPBE's"}, "in_rev-vdW-DF2": {"copies_by_their_bonds": {"N to 3 Rh": 1}, "bonds_to_the_slab_Å": {"N–Rh": "1.97 to 1.98"}, "mean_bader_charge_e": -0.49, "work_function_eV": 5.1, "largest_move_of_a_slab_atom_Å": 0.11, "the_last_copy's_wavenumbers_cm-1": "406 417 547 718 719 3350", "structure_Å": "N -2.71 7.79 1.28; H -2.71 7.79 2.31"}}, {"copies": 4, "per_nm²": 4.0, "each_further_copy_eV": {"rev-vdW-DF2": -0.11, "r²SCAN+rVV10": -0.15, "optB88-vdW": -0.1, "RPBE": 0.41, "range": "0.56 eV, 291% of their mean size (0.05 eV without RPBE)", "signs": "differ, but only by RPBE's"}, "mean_of_all_copies_eV": {"rev-vdW-DF2": -0.15, "r²SCAN+rVV10": -0.18, "optB88-vdW": -0.13, "RPBE": 0.38}, "in_rev-vdW-DF2": {"copies_by_their_bonds": {"N to 3 Rh": 4}, "bonds_to_the_slab_Å": {"N–Rh": "1.97 to 1.98"}, "to_the_nearest_other_copy_Å": "4.16 to 5.39", "mean_bader_charge_e": -0.51, "work_function_eV": 4.18, "largest_move_of_a_slab_atom_Å": 0.11, "the_last_copy's_wavenumbers_cm-1": "409 420 537 693 706 3348", "structure_Å": "N -1.33 5.44 1.30; H -1.34 5.44 2.33; N 2.67 9.35 1.25; H 2.65 9.36 2.28; N 5.36 4.68 1.27; H 5.35 4.66 2.30; N 2.67 0.02 1.27; H 2.68 0.04 2.30"}}, {"copies": 6, "per_nm²": 6.0, "each_further_copy_eV": {"rev-vdW-DF2": 0.14, "r²SCAN+rVV10": 0.12, "optB88-vdW": 0.16, "RPBE": 0.65, "range": "0.53 eV, 198% of their mean size (0.04 eV without RPBE)", "signs": "agree"}, "mean_of_all_copies_eV": {"rev-vdW-DF2": -0.05, "r²SCAN+rVV10": -0.08, "optB88-vdW": -0.04, "RPBE": 0.47}, "in_rev-vdW-DF2": {"copies_by_their_bonds": {"N to 3 Rh": 6}, "bonds_to_the_slab_Å": {"N–Rh": "1.97 to 2.00"}, "to_the_nearest_other_copy_Å": "3.25 to 4.01", "mean_bader_charge_e": -0.52, "work_function_eV": 3.56, "largest_move_of_a_slab_atom_Å": 0.22, "the_last_copy's_wavenumbers_cm-1": "404 412 538 695 738 3339", "structure_Å": "N 5.30 4.72 1.34; H 5.24 4.77 2.37; N 0.08 0.05 1.34; H 0.16 0.09 2.36; N 2.63 7.74 1.35; H 2.57 7.72 2.38; N 4.03 0.77 1.32; H 4.06 0.78 2.35; N 8.08 3.05 1.38; H 8.07 2.99 2.41; N 0.08 4.73 1.32; H 0.12 4.77 2.35"}}, {"copies": 8, "per_nm²": 7.9, "each_further_copy_eV": {"rev-vdW-DF2": 0.46, "r²SCAN+rVV10": 0.43, "optB88-vdW": 0.48, "RPBE": 0.99, "range": "0.56 eV, 95% of their mean size (0.05 eV without RPBE)", "signs": "agree"}, "mean_of_all_copies_eV": {"rev-vdW-DF2": 0.08, "r²SCAN+rVV10": 0.05, "optB88-vdW": 0.09, "RPBE": 0.6}, "in_rev-vdW-DF2": {"copies_by_their_bonds": {"N to 3 Rh": 8}, "bonds_to_the_slab_Å": {"N–Rh": "1.96 to 1.99"}, "to_the_nearest_other_copy_Å": "3.20", "mean_bader_charge_e": -0.53, "work_function_eV": 2.96, "largest_move_of_a_slab_atom_Å": 0.22, "the_last_copy's_wavenumbers_cm-1": "409 426 564 718 748 3326", "structure_Å": "N 6.73 5.38 1.39; H 6.72 5.32 2.41; N 6.73 0.71 1.39; H 6.72 0.66 2.41; N -1.35 7.12 1.39; H -1.34 7.19 2.41; N 9.43 2.45 1.38; H 9.44 2.52 2.41; N 4.04 2.45 1.38; H 4.05 2.52 2.41; N 4.04 7.12 1.39; H 4.05 7.19 2.41; N 1.34 0.71 1.39; H 1.33 0.66 2.41; N 1.34 5.38 1.39; H 1.33 5.32 2.41"}}, {"copies": 10, "per_nm²": 9.9, "each_further_copy_eV": {"rev-vdW-DF2": 1.09, "r²SCAN+rVV10": 1.04, "optB88-vdW": 1.1, "RPBE": 1.74, "range": "0.70 eV, 56% of their mean size (0.06 eV without RPBE)", "signs": "agree"}, "mean_of_all_copies_eV": {"rev-vdW-DF2": 0.28, "r²SCAN+rVV10": 0.25, "optB88-vdW": 0.29, "RPBE": 0.83}, "in_rev-vdW-DF2": {"copies_by_their_bonds": {"N to 3 Rh": 10}, "bonds_to_the_slab_Å": {"N–Rh": "1.95 to 2.00"}, "to_the_nearest_other_copy_Å": "2.72 to 3.04", "mean_bader_charge_e": -0.53, "work_function_eV": 2.69, "largest_move_of_a_slab_atom_Å": 0.78, "the_last_copy's_wavenumbers_cm-1": "437 499 556 757 796 3283", "structure_Å": "N 6.85 6.70 1.47; H 6.85 6.35 2.44; N 2.67 3.04 1.33; H 2.66 3.01 2.36; N 8.05 3.22 1.35; H 8.03 3.21 2.38; N 2.79 7.76 1.36; H 2.89 7.73 2.39; N 6.63 0.90 1.36; H 6.64 1.01 2.39; N 2.90 0.13 1.46; H 3.20 0.30 2.43; N 0.01 4.65 1.38; H -0.01 4.66 2.40; N -0.18 7.68 1.35; H -0.26 7.65 2.37; N 10.56 0.24 1.48; H 10.28 0.42 2.45; N 4.16 5.40 1.33; H 4.16 5.44 2.36"}}, {"copies": 12, "per_nm²": 11.9, "mean_of_all_copies_eV": {"rev-vdW-DF2": 0.47, "r²SCAN+rVV10": 0.42, "optB88-vdW": 0.48, "RPBE": 1.04}, "in_rev-vdW-DF2": {"copies_by_their_bonds": {"N to 3 Rh": 12}, "bonds_to_the_slab_Å": {"N–Rh": "1.94 to 1.98"}, "to_the_nearest_other_copy_Å": "2.59 to 2.83", "mean_bader_charge_e": -0.53, "work_function_eV": 2.43, "largest_move_of_a_slab_atom_Å": 0.89, "the_last_copy's_wavenumbers_cm-1": "450 484 577 791 811 3262", "structure_Å": "N 2.69 2.96 1.36; H 2.70 2.88 2.38; N 5.52 7.86 1.36; H 5.59 7.89 2.38; N -1.34 6.71 1.50; H -1.34 6.28 2.43; N 5.64 0.14 1.50; H 6.02 0.36 2.43; N -0.17 3.15 1.33; H -0.21 3.09 2.36; N 9.31 0.91 1.33; H 9.35 0.97 2.36; N 6.95 5.38 1.32; H 7.00 5.40 2.35; N 5.55 2.96 1.32; H 5.56 2.91 2.35; N 2.57 7.85 1.33; H 2.51 7.87 2.36; N 1.22 5.52 1.33; H 1.18 5.57 2.36; N 4.08 5.43 1.38; H 4.07 5.43 2.41; N -2.94 9.48 1.52; H -3.31 9.69 2.46"}}, {"copies": 13, "per_nm²": 12.9, "mean_of_all_copies_eV": {"rev-vdW-DF2": 0.55, "r²SCAN+rVV10": 0.5, "optB88-vdW": 0.57, "RPBE": 1.14}, "in_rev-vdW-DF2": {"copies_by_their_bonds": {"N to 3 Rh": 13}, "bonds_to_the_slab_Å": {"N–Rh": "1.92 to 1.98"}, "to_the_nearest_other_copy_Å": "2.63 to 2.83", "mean_bader_charge_e": -0.53, "work_function_eV": 2.33, "largest_move_of_a_slab_atom_Å": 1.04, "the_last_copy's_wavenumbers_cm-1": "446 496 574 790 808 3263", "structure_Å": "N 1.21 5.52 1.32; H 1.20 5.55 2.35; N 9.43 0.82 1.31; H 9.42 0.86 2.34; N 8.11 3.10 1.31; H 8.14 3.08 2.34; N 2.68 2.97 1.31; H 2.70 2.95 2.35; N -0.04 3.10 1.31; H -0.07 3.08 2.34; N 5.65 0.16 1.54; H 6.08 0.40 2.45; N 4.04 5.45 1.33; H 4.04 5.45 2.36; N 5.39 2.97 1.31; H 5.38 2.95 2.34; N 5.51 7.86 1.32; H 5.54 7.86 2.35; N 6.86 5.52 1.31; H 6.88 5.54 2.34; N 2.56 7.86 1.32; H 2.53 7.86 2.35; N -1.35 6.70 1.54; H -1.35 6.20 2.45; N 2.42 0.16 1.54; H 1.99 0.41 2.45"}}, {"copies": 14, "per_nm²": 13.9, "mean_of_all_copies_eV": {"rev-vdW-DF2": 0.68, "r²SCAN+rVV10": 0.63, "optB88-vdW": 0.72, "RPBE": 1.31}, "in_rev-vdW-DF2": {"copies_by_their_bonds": {"N to 3 Rh": 14}, "bonds_to_the_slab_Å": {"N–Rh": "1.93 to 1.97"}, "to_the_nearest_other_copy_Å": "2.56 to 2.96", "mean_bader_charge_e": -0.53, "work_function_eV": 2.01, "largest_move_of_a_slab_atom_Å": 0.29, "the_last_copy's_wavenumbers_cm-1": "538 543 551 827 833 3236", "structure_Å": "N 2.70 3.11 1.34; H 2.69 3.12 2.37; N 9.48 0.68 1.33; H 9.52 0.63 2.36; N 8.02 3.21 1.33; H 8.00 3.27 2.36; N -1.48 5.53 1.32; H -1.50 5.53 2.35; N 1.34 0.63 1.32; H 1.34 0.61 2.35; N 3.99 0.68 1.33; H 3.95 0.63 2.36; N 2.81 7.79 1.33; H 2.87 7.78 2.36; N 5.45 3.21 1.33; H 5.48 3.27 2.36; N 6.73 7.01 1.36; H 6.73 7.01 2.39; N 4.17 5.52 1.32; H 4.18 5.53 2.35; N -0.12 7.79 1.33; H -0.18 7.78 2.36; N 6.74 0.78 1.41; H 6.74 0.78 2.44; N -0.02 3.11 1.34; H 0.00 3.12 2.37; N 1.34 5.46 1.34; H 1.35 5.44 2.37"}}, {"copies": 16, "per_nm²": 15.9, "each_further_copy_eV": {"rev-vdW-DF2": 2.43, "r²SCAN+rVV10": 2.29, "optB88-vdW": 2.51, "RPBE": 3.27, "range": "0.98 eV, 37% of their mean size (0.22 eV without RPBE)", "signs": "agree"}, "mean_of_all_copies_eV": {"rev-vdW-DF2": 0.9, "r²SCAN+rVV10": 0.84, "optB88-vdW": 0.95, "RPBE": 1.55}, "in_rev-vdW-DF2": {"copies_by_their_bonds": {"N to 3 Rh": 16}, "bonds_to_the_slab_Å": {"N–Rh": "1.93"}, "to_the_nearest_other_copy_Å": "2.69 to 2.70", "mean_bader_charge_e": -0.53, "work_function_eV": 1.84, "largest_move_of_a_slab_atom_Å": 0.18, "the_last_copy's_wavenumbers_cm-1": "549 557 558 830 833 3237", "structure_Å": "N 5.39 3.11 1.33; H 5.39 3.11 2.36; N 5.39 7.78 1.33; H 5.39 7.78 2.36; N -1.35 5.45 1.33; H -1.35 5.45 2.36; N 0.00 3.11 1.33; H 0.00 3.11 2.36; N 4.04 0.78 1.33; H 4.04 0.78 2.36; N 2.70 7.78 1.33; H 2.70 7.78 2.36; N 0.00 7.78 1.33; H 0.00 7.78 2.36; N 4.04 5.45 1.33; H 4.04 5.45 2.36; N 8.09 3.11 1.33; H 8.09 3.11 2.36; N 1.35 0.78 1.33; H 1.35 0.78 2.36; N 9.43 0.78 1.33; H 9.43 0.78 2.36; N -2.69 7.78 1.33; H -2.69 7.78 2.36; N 1.35 5.45 1.33; H 1.35 5.45 2.36; N 2.70 3.11 1.33; H 2.70 3.11 2.36; N 6.74 0.78 1.33; H 6.74 0.78 2.36; N 6.74 5.45 1.33; H 6.74 5.45 2.36"}}], "denser_layers": "With 17 copies PET-MAD's relaxations left no such layer: two copies came within bonding distance (32 starts). DFT didn't try that count. So the last row is where the search ended, and a real layer may saturate before or after it.", "whether_the_methods_agree_on_further_copies": {"margin_eV": 0.05, "on_each_member's_sign": {"agree": 4, "disagree": 2}, "on_each_pair's_order": {"agree": 15, "disagree": 0}}, "doubts": ["Some of these results are doubtful; see the notes after them."], "notes_on_the_results": {"doubts": ["With 12, 13 in the cell, atoms of the slab move by up to 1.0 Å, which the listed structures don't show. So those energies include a lifting of atoms or a rebuilding of the face, which wasn't searched for itself. They can lie several eV a cell above the lowest, so no further copy's energy is listed between such a row and the next."]}, "run_times": ["a search for a fragment's layers with the learned potential PET-MAD (104 atoms): 1,187 s on 16 vCPUs (AMD EPYC).", "anneals by molecular dynamics, and relaxations with a learned potential, and not DFT, 9 runs (66 to 96 atoms): 88 to 114 s each on one shared H100.", "relaxations with a learned potential, and not DFT, 9 runs (66 to 96 atoms): 1 s each on one shared H100.", "rev-vdW-DF2 relaxation of a slab in our DFT code, 34 runs (64 to 96 atoms): 24 to 80 s each on 16 vCPUs (AMD EPYC).", "rev-vdW-DF2 single point on a slab in our DFT code, with a search for lower electronic states, 11 runs (64 to 96 atoms): 21 to 258 s each on 16 vCPUs (AMD EPYC).", "r²SCAN+rVV10 single point on a slab in our DFT code, with a search for lower electronic states, 10 runs (64 to 96 atoms): 89 to 148 s each on 16 vCPUs (AMD EPYC).", "optB88-vdW single point on a slab in our DFT code, with a search for lower electronic states, 10 runs (64 to 96 atoms): 36 to 54 s each on 16 vCPUs (AMD EPYC).", "RPBE single point on a slab in our DFT code, with a search for lower electronic states, 10 runs (64 to 96 atoms): 25 to 39 s each on 16 vCPUs (AMD EPYC).", "rev-vdW-DF2 force constants of an adsorbate by finite differences in our DFT code, 9 runs (66 to 96 atoms): 115 to 177 s each on 16 vCPUs (AMD EPYC)."]}